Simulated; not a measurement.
{"formula": "RbNaSr2Br6", "space_group": "R3", "property": "orbital make-up of the electronic states", "method": {"name": "r²SCAN+rVV10, with Löwdin's projections of the states", "program": "our DFT code", "known_error": "In our tests on 61 crystals, our DFT code and VASP agreed within 0.05 eV on a centre and 1 point on a share nine times in ten, but another choice of orbitals often changes a share by 10 to 60% of itself, and typically moves a centre by 0.1 eV, or by 0.3 for an early metal's d and 0.7 for a metal's p."}, "notes": ["Our DFT code projects the states on free atoms' orbitals, made orthogonal by Löwdin's method, and our own script averages over energy, so counts and shares are approximate.", "A shell's centre is the mean energy of the middle 80% of its filled states, over all its element's atoms, and its marks are the means around their 10% and 90% points. Its count includes its share of the bonds, so a formally empty shell has one too.", "Energies are from the valence-band top, and states are counted down to −17 eV. A shell may have gaps between its marks, so its centre is a mean and needn't be a level. Weight in a distant band can pull a mark far out, and the centre too.", "The shares of the highest filled and the lowest empty state are means over any states that are degenerate with them. Those within 0.3 eV can differ, since a flatter band nearby can outweigh that state.", "The empty d shell of Sr is projected on for the shares, and not for the counts.", "The d shell of Sr is wide enough to take in part of the neighbours' states, so its weight in the filled states can be too high.", "These states are calculated without spin–orbit coupling, which would split Br 4p and Rb 4p.", "The remaining notes are on the crystal's structure and ground state.", "The gap of a halide in r²SCAN+rVV10 is typically 25 to 35% too narrow, by our tests."], "caution": "Some of these results are doubtful; see the notes after them.", "values": {"filled_shells": {"Rb 4p": {"electrons_per_atom": 6.0, "centre_eV": -8.74, "lower_mark_eV": -8.8, "upper_mark_eV": -8.7}, "Br 4p": {"electrons_per_atom": 5.8, "centre_eV": -0.76, "lower_mark_eV": -1.5, "upper_mark_eV": -0.1}}, "shares_within_0.3_eV_of_the_valence_band_top_percent": {"Br 4p": 97, "Sr 4d": 1, "the rest": 1}, "shares_within_0.3_eV_of_the_conduction_band_bottom_percent": {"Br 4p": 2, "Sr 4d": 1, "the rest": 97}, "shares_of_the_highest_filled_state_percent": {"Br 4p": 99, "the rest": 1}, "shares_of_the_lowest_empty_state_percent": {"the rest": 99}}, "structure": {"cell": {"a": 7.854, "c": 20.543}, "sites": [["Rb", "3a", 0, 0, 0], ["Na", "3a", 0, 0, 0.4795], ["Sr", "3a", 0, 0, 0.2787], ["Sr", "3a", 0, 0, 0.7889], ["Br", "9b", 0.0022, 0.3159, 0.8769], ["Br", "9b", 0.0241, 0.6111, 0.0461]], "relaxed_in": "r²SCAN+rVV10", "starting_structure": "a calculated one from the Alexandria database"}, "ground_state": {"method": "r²SCAN+rVV10", "program": "our DFT code", "energy_above_hull_meV_per_atom": 72, "magnetic_order": "none"}, "notes_on_the_results": {"notes": ["The highest energy at which Rb 4p holds most of the states is −8.70 eV, and the next band begins 6.70 eV above that.", "The rest of the states lies in shells that aren't named, such as most elements' outer s, or in no orbital, as between the atoms. At the conduction-band bottom it is so large that the named shells are a poor description. Most metals' empty p shells aren't projected on, so their neighbours' counts and shares take in part of that weight."]}, "run_times": {"this_property": ["Our DFT code, r²SCAN+rVV10 single point with density of states, 2 runs (10 atoms, 4×4×4 k-mesh, 9×9×9 k-mesh for the density of states): 40 to 55 s each on 16 vCPUs (Intel Xeon).", "Of these, the runs added for the analysis of the shells (methods run: r²SCAN+rVV10) used 15 vCPU-minutes.", "Of these, the runs added for the analysis of the band edges (methods run: r²SCAN+rVV10) used 11 vCPU-minutes.", "A calculation may also rest on runs that weren't added for it."]}}